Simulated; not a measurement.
{"formula": "Tl2SrZrSe4", "space_group": "P2/m", "property": "Bader charges", "method": {"name": "r²SCAN+rVV10, with Bader's analysis of the density", "program": "our DFT code", "known_error": "In our tests on over 100 crystals, our DFT code's and VASP's mean charges of an element differed by 0.01 e in the median, and by about 0.3 e at most, in perchlorates, where our DFT code's match a calculation with all the electrons."}, "notes": ["A Bader charge is not an oxidation state: in a salt it's usually smaller, and in an alloy it also counts how the atoms share the space.", "Our own script averages the atoms' charges, and gives any maximum of the density on a bond between two like atoms of a non-metal or metalloid to those atoms.", "The values leave out spin–orbit coupling."], "caution": "The crystal's structure or ground state is in some doubt; see the notes after the results.", "structure": {"cell": {"a": 7.346, "b": 4.104, "c": 7.926, "beta": 106.73}, "sites": [["Tl", "1a", 0, 0, 0], ["Tl", "1e", 0.5, 0.5, 0], ["Sr", "1f", 0, 0.5, 0.5], ["Zr", "1g", 0.5, 0, 0.5], ["Se", "2m", 0.2725, 0, 0.711], ["Se", "2n", 0.2928, 0.5, 0.2974]], "relaxed_in": "r²SCAN+rVV10", "starting_structure": "a calculated one from the Alexandria database"}, "values": {"mean_charges_e": {"Tl": 0.57, "Sr": 1.47, "Zr": 2.04, "Se": -1.16}, "mean_basin_volumes_Å3": {"Tl": 30.7, "Sr": 18.6, "Zr": 14.3, "Se": 33.7}}, "ground_state": {"method": "r²SCAN+rVV10", "program": "our DFT code", "energy_above_hull_meV_per_atom": 55, "magnetic_order": "none"}, "notes_on_the_results": {"notes": ["The remaining notes are on the crystal's structure and ground state.", "In r²SCAN+rVV10, a gap as narrow as this crystal's is often half the real one, or less."]}, "run_times": {"this_property": ["Our DFT code, r²SCAN+rVV10 single point with Bader charges (8 atoms, 168 k-points): 34 s on 4 vCPUs (Intel Xeon)."]}}